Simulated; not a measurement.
{"formula": "RbTlRuBr6", "space_group": "P312", "property": "electric field gradients and quadrupole couplings", "method": {"name": "r²SCAN+rVV10", "program": "dft", "known_error": "In our tests on 74 crystals, 83 quadrupole couplings of various elements lay typically 10% from the measured ones, and within 25% four times in five, though small ones can be far off."}, "notes": ["The gradients are for atoms at rest. Vzz is the tensor's principal value of largest size. A coupling is the size of eQVzz/h, for the isotope's tabulated quadrupole moment Q (Stone, IAEA, INDC(NDS)-0833, 2021).", "Spin–orbit coupling is left out, which can move the gradients at and beside Tl. In our tests it moved some heavy elements' by next to nothing, and Bi's in Bi₂Se₃ by over half.", "We haven't compared a gradient at Tl with measurement, so the known error doesn't cover it."], "caution": "The crystal's structure or ground state is in some doubt; see the notes after the results.", "structure": {"cell": {"a": 7.025, "c": 7.272}, "sites": [["Rb", "1a", 0, 0, 0], ["Tl", "1d", "1/3", "2/3", 0.5], ["Ru", "1f", "2/3", "1/3", 0.5], ["Br", "6l", 0.3806, 0.0393, 0.6993]], "relaxed_in": "r²SCAN+rVV10", "starting_structure": "a calculated one from the Alexandria database"}, "values": {"sites": {"Rb": {"Vzz_1e21_V_per_m2": -2.72, "asymmetry": 0.0, "isotope": "87Rb", "quadrupole_coupling_size_MHz": 8.79, "highest_NQR_line_MHz": 4.4}, "Tl": {"Vzz_1e21_V_per_m2": 9.52, "asymmetry": 0.0}, "Ru": {"Vzz_1e21_V_per_m2": 0.23, "asymmetry": 0.0, "isotope": "101Ru", "quadrupole_coupling_size_MHz": 2.58, "highest_NQR_line_MHz": 0.773}, "Br": {"Vzz_1e21_V_per_m2": -30.3, "asymmetry": 0.55, "Vzz_axis": "at 89° to its shortest bond (to Ru)", "isotope": "79Br", "quadrupole_coupling_size_MHz": 226, "highest_NQR_line_MHz": 119}}}, "ground_state": {"method": "r²SCAN+rVV10", "program": "dft", "energy_above_hull_meV_per_atom": 92, "magnetic_order": "none"}, "notes_on_the_results": {"notes": ["By Löwdin's projections, Br's p orbital along the axis of Vzz holds 1.96 electrons, and the two across it 1.69 each on average. These counts move charge from anions to cations, so they compare only between sites with like neighbours, and to about 0.03 electron. In our tests such counts followed large changes of a gradient, but not always those of about 10%.", "The remaining notes are on the crystal's structure and ground state.", "At its size, the gap in r²SCAN+rVV10 is typically 20 to 40% too narrow, by our tests, and can be under half the real one."]}, "run_times": {"this_property": ["r²SCAN+rVV10 single point with electric field gradients (9 atoms, 150 k-points): 40 s on 4 vCPUs (Intel Xeon).", "r²SCAN+rVV10 single point (9 atoms, 150 k-points): 21 s on 4 vCPUs (AMD EPYC).", "Together these used 4.1 vCPU-minutes."]}}